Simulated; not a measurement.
{"formula": "YPd3Au4", "space_group": "Immm", "property": "optical response and colour of a metal", "method": {"name": "r²SCAN", "program": "dft", "known_error": "In our tests on 21 metals, its reflectance near 633 nm missed the measured one by 4 percentage points in the median, but by 19 to 28 in copper, TiN and AuAl₂, and in an earlier test by 38 in VN."}, "notes": ["The spectrum is that of independent particles, without local fields or spin–orbit coupling. The free electrons' damping isn't calculated, but taken as 0.1 eV. The transitions between bands are smeared by 0.1 eV, and their lifetimes, which would smooth peaks and dips, are left out.", "A reflectance is a flat surface's at normal incidence, and the colour is that of its mirror reflection in daylight. They and ε are means over polarisations. The film is free-standing and has that mean ε, and the sunlight is AM1.5G. The sphere is far smaller than the wavelength, and a value for a range is a mean over photon energy.", "r²SCAN puts the filled d bands of Au too high, so any transitions from them begin too low, in a true metal by some tenths of an eV.", "The lowest plasmon is taken as the first energy at which ε₁ rises through zero with an ε₂ under 2, or under 5 if that zero is sharp."], "structure": {"cell": {"a": 4.001, "b": 4.147, "c": 16.78}, "sites": [["Y", "2a", 0, 0, 0], ["Pd", "2c", 0.5, 0.5, 0], ["Pd", "4j", 0.5, 0, 0.1261], ["Au", "4i", 0, 0, 0.2536], ["Au", "4j", 0.5, 0, 0.3743]], "relaxed_in": "r²SCAN", "starting_structure": "a calculated one from the Alexandria database"}, "values": {"unscreened_plasma_energy_of_free_electrons_eV": 4.36, "least_unscreened_plasma_energy_over_polarisations_eV": 3.54, "polarisation_of_plasmon_and_onset": "along a", "lowest_plasmon_eV": null, "interband_onset_eV": null, "reflectance_percent": {"450 nm": 52, "550 nm": 52, "633 nm": 51, "650 nm": 51}, "permittivity_at_633_nm": {"ε1": 1.6, "ε2": 18}, "interband_ε2": {"0.5 eV": 96, "0.75 eV": 43, "1 eV": 30, "1.25 eV": 22, "1.5 eV": 17, "2 eV": 18, "3 eV": 13, "5 eV": 7.2}, "colour_CIELAB": {"L*": 77, "a*": -1, "b*": -1, "C*": 1}, "sunlight_absorbed_by_an_opaque_piece_percent": 40, "daylight_through_a_10_nm_film_percent": 24, "width_of_hyperbolic_range_eV": 0.0, "absorption_of_a_small_sphere_in_water_um2_per_um3": {"400 to 700 nm": 16, "700 to 1350 nm": 6.6}, "mean_interband_ε2_from_800_to_2500_nm": 36}, "ground_state": {"method": "r²SCAN", "program": "dft", "energy_above_hull_meV_per_atom": 18, "magnetic_order": "none"}, "notes_on_the_results": {"notes": ["The free electrons' plasma energy is 4.36 eV (5.0 along a, 4.4 along b and 3.5 along c). The plasmon is given for light polarised along a, where the crystal conducts best. That polarisation's ε₁ first rises through zero at 1.78 eV, but with an ε₂ of 19 that is too damped to count as a plasmon. That polarisation has no plasmon up to 24 eV.", "For light polarised along a, the ε₂ of the transitions between bands is already over 1 at 0.3 eV, the lowest energy that is looked at, so no onset is given.", "At 633 nm, by axis, ε is −0.30 + 20i along a, −1.4 + 13i along b and 6.6 + 19i along c. Depending on the polarisation, it reflects 54% along a, 49% along b and 49% along c, a contrast of 6 points by the unrounded values.", "The absorption of a small sphere of it in water has no strong, clear peak between 0.5 and 5 eV, but rises to 68 μm² per μm³ by 5 eV. The sphere's plasmon needs ε₁ near −3.5 and a small ε₂.", "From 1.58 eV to 2.77 eV, ε₁ is negative for one polarisation and positive for another, and that is the widest of several such stretches. But to count as hyperbolic it has to be larger in size than ε₂ in both, and no such range is 0.05 eV wide. Within that stretch it comes nearest at 1.79 eV, where ε is 0.09 + 19i along a, −4.5 + 14i along b and 4.9 + 16i along c."]}, "run_times": {"this_property": ["r²SCAN single point with independent-particle optics (8 atoms, 512 k-points, 134 bands, k·p interpolation between the k-points): 2.3 min on 4 vCPUs (AMD EPYC)."]}}